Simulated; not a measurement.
{"formula": "Cs2CrPu3O12", "space_group": "R-3m", "property": "relaxed structure and formation energy", "method": {"name": "r²SCAN", "program": "dft", "known_error": "On compounds of Pa to Cm in our tests, with or without rVV10, it missed over 50 measured formation enthalpies by 0.07 to 0.08 eV per atom and 147 volumes by 2.2% on average."}, "notes": ["A learned potential took the relaxation's first steps, and DFT finished it. No distortion of lower symmetry was looked for, except any that an order of spins or orbitals brings, so the crystal may be unstable against one.", "The values with spin–orbit coupling rest on a further run, with no atom moved and the spins started along c. All the others leave it out. With Pa to Cm we haven't tested the coupling's effect on the formation energy against measurement, and it can differ much between functionals and between programs.", "The hull is built from a list of measured and predicted phases of these elements, in the same method. Most of those were relaxed by a learned potential and then loosely by DFT, which in a few left the potential's cell as it was.", "In our tests the cohesive energies of 22 transition metals missed by 0.4 eV per atom on average, and a compound carries its elements' errors in proportion.", "In our tests the cohesive energies of Th to Cm missed by up to 1 eV per atom.", "The density takes Pu's mass number as 244.", "A label such as O1 counts that element's sites, in the structure's order.", "Our list of phases has no other structure of this formula, so none was compared.", "A partly filled 5f shell has several states in r²SCAN, and a calculation can end in one that is up to 0.1 eV per atom above the lowest, with another gap and another ranking of the magnetic orders.", "The moments on plutonium are the spins alone, without the orbital moment, which opposes the spin and is usually as large or larger. The real moments on plutonium, and their order, may be quite different, or they may vanish.", "Plutonium has no stable isotope, so this crystal is radioactive.", "r²SCAN can choose the wrong magnetic order, or give one to a crystal that really has none."], "structure": {"cell": {"a": 7.811, "c": 17.342}, "sites": [["Cs", "6c", 0, 0, 0.3725], ["Cr", "3a", 0, 0, 0], ["Pu", "9d", 0.5, 0, 0.5], ["O", "18h", 0.1191, 0.8809, 0.9379], ["O", "18h", 0.127, 0.873, 0.1965]], "relaxed_in": "r²SCAN", "before_relaxation": {"source": "a calculated one from the Alexandria database", "space_group": "R-3m", "cell": {"a": 7.861, "c": 17.728}, "sites": [["Cs", "6c", 0, 0, 0.3723], ["Cr", "3a", 0, 0, 0], ["Pu", "9d", 0.5, 0, 0.5], ["O", "18h", 0.1221, 0.8779, 0.9372], ["O", "18h", 0.1267, 0.8733, 0.1944]]}}, "values": {"formation_energy_eV_per_atom": -2.502, "energy_above_hull_meV_per_atom": 134, "cohesive_energy_eV_per_atom": 5.21, "band_gap_eV": 0.55, "gap_is_direct": false, "least_direct_gap_eV": 0.59, "density_g_per_cm3": 6.75, "volume_Å3_per_atom": 16.97, "magnetic_order": "ferromagnetic", "kind_of_order_is_decided_in_this_method": true, "net_moment_μB_per_formula_unit": 8.0, "formation_energy_with_spin_orbit_eV_per_atom": -2.589, "band_gap_with_spin_orbit_eV": 0.49, "dimensions_of_bonding": 3, "is_polar": false, "nearest_neighbours_Å": {"Pu–O": 1.92, "Cr–O": 1.94, "Cs–O": 3.27}, "neighbours": {"Cs": "9 O (3 at 3.27, 3 at 3.39 and 3 at 3.50 Å) [9 more O at 3.90 to 3.98 Å]", "Cr": "6 O at 1.94 Å [CrO₆ octahedron]", "Pu": "6 O (2 at 1.92 and 4 at 2.10 Å) [PuO₆ octahedron]", "O1": "1 Pu at 1.92 Å, 1 Cr at 1.94 Å and 1 Cs at 3.39 Å", "O2": "2 Pu at 2.10 Å (136° apart) and 2 Cs at 3.27 and 3.50 Å"}, "shortest_distances_of_other_pairs_Å": {"Cr–Pu": 3.67, "Pu–Pu": 3.91}, "lowest_mixture_of_other_formulas": [{"formula": "PuO2", "space_group": "Fm-3m", "share_of_atoms": 0.5, "formation_energy_eV_per_atom": -3.581, "structure_is_from": "the Materials Project"}, {"formula": "Cs2CrO4", "space_group": "Pnma", "share_of_atoms": 0.389, "formation_energy_eV_per_atom": -2.168, "structure_is_from": "the Materials Project"}, {"formula": "O2", "space_group": "C2/m", "share_of_atoms": 0.111, "formation_energy_eV_per_atom": -0.028, "structure_is_from": "the Materials Project"}], "energy_above_that_mixture_meV_per_atom": 134}, "notes_on_the_results": {"notes": ["Through its 6 O, Cr shares corners with 6 Pu. Through its 6 O, Pu shares corners with 2 Cr and 4 Pu (Pu–O–Pu 136°). That count leaves out Cs.", "The formation energy is relative to bcc Cs, antiferromagnetic bcc Cr, distorted δ-Pu (not its usual form, antiferromagnetic in r²SCAN, unlike the real metal) and O₂ molecules.", "A distortion to a lower symmetry strains the crystal by up to 0.9% and shifts atoms by up to 0.08 Å, which is averaged out in the structure that is given. Before that averaging, 1/3 of Pu has 6 O (2 at 1.96 and 4 at 2.03 Å) and 2/3 has 6 O (2 at 1.91, 2 at 2.10 and 2 at 2.19 Å); Cr has 6 O (2 at 1.92 and 4 at 1.95 Å).", "The band gap is indirect, from Γ to the zone-boundary point k = (0, 0, 1.5). Both edges of the gap belong to the majority spin. The least direct gap within one spin lies at Γ. r²SCAN puts the filled 5f levels of plutonium too high and the empty ones too low, so the real gap may be much wider than r²SCAN's, as it was by 1.5 to 2 eV in our tests of three dioxides. Here k is in the reciprocal axes of the conventional cell.", "Spin–orbit coupling changes the gap by at most a third, and on average narrows the direct gaps by under a third of the least one, so the bands are taken not to be inverted by it."]}, "run_times": {"relaxation_and_ground_state": ["The learned potential PET-OMat, first guess at the structure, which DFT may not use (18 atoms): 8 s on 4 vCPUs (Intel Xeon).", "r²SCAN single point, 4 runs (18 atoms): from 52 s (3×3×3 k-mesh, spin-polarised) to 1.8 min (4×4×4 k-mesh, spin-polarised, light settings) on 4 vCPUs (Intel Xeon), summing to 5.4 min.", "r²SCAN single point, 21 runs (spin-polarised): from 18 s to 2.7 min (both of those: 36 atoms, 32 k-points, light settings) on 16 vCPUs, summing to 20 min.", "r²SCAN relaxation, 7 runs (spin-polarised): from 55 s (18 atoms, 5×5×5 k-mesh, 5 steps) to 15 min (36 atoms, 32 k-points, 9 steps) on 16 vCPUs, summing to 39 min.", "r²SCAN single point with band energies, 3 runs (18 atoms, spin-polarised): from 20 s (48 k-points, bands at 14 k-points) to 98 s (5×5×5 k-mesh, bands at 145 k-points) on 16 vCPUs, summing to 2.5 min.", "r²SCAN+SOC single point with band energies, 2 runs (18 atoms, 48 k-points): 2.5 min (bands at 14 k-points) and 25 min (with a search for the band edges over many further k-points) on 16 vCPUs.", "Together these used 24 vCPU-hours."]}}